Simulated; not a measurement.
{"formula": "RbHg3F9", "space_group": "P6/mmm", "property": "orbital make-up of the electronic states", "method": {"name": "r²SCAN, with Löwdin's projections of the states", "program": "our DFT code", "known_error": "In our tests on 61 crystals, our DFT code and VASP agreed within 0.05 eV on a centre and 1 point on a share nine times in ten, but another choice of orbitals often changes a share by 10 to 60% of itself, and typically moves a centre by 0.1 eV, or by 0.3 for an early metal's d and 0.7 for a metal's p."}, "notes": ["Our DFT code projects the states on free atoms' orbitals, made orthogonal by Löwdin's method, and our own script averages over energy, so counts and shares are approximate.", "A shell's centre is the mean energy of the middle 80% of its filled states, over all its element's atoms, and its marks are the means around their 10% and 90% points. Its count includes its share of the bonds, so a formally empty shell has one too.", "What a shell has below the lowest energy that is counted, as in the 2s bands of N, O and F, is left out, so its count can be short.", "Energies are from the Fermi level, and states are counted down to −12 eV, or −17 for Rb 4p and Hg 5d. A shell may have gaps between its marks, so its centre is a mean and needn't be a level. Weight in a distant band can pull a mark far out, and the centre too.", "Densities of states are of both spins, and are converged to about 5%, except beside narrow peaks and in dips. Those at the Fermi level are averaged over about 0.1 eV, so beside a steep edge they take in its tail.", "The empty d shell of Rb isn't projected on, though those of Ca, Sr and Ba are. So the other atoms' figures take in part of that weight, and can read up to about a fifth higher than they would beside one of those three.", "The rest of the states lies in shells that aren't named, such as most elements' outer s, or in no orbital, as between the atoms. Most metals' empty p shells aren't projected on, so their neighbours' counts and shares take in part of that weight.", "These states are calculated without spin–orbit coupling, which would split Hg 5d and Rb 4p."], "caution": "The crystal's structure or ground state is in some doubt; see the notes after the results.", "structure": {"cell": {"a": 8.181, "c": 4.285}, "sites": [["Rb", "1a", 0, 0, 0], ["Hg", "3g", 0.5, 0, 0.5], ["F", "3f", 0.5, 0, 0], ["F", "6m", 0.1936, 0.3872, 0.5]], "relaxed_in": "r²SCAN", "starting_structure": "a calculated one from the Alexandria database"}, "values": {"filled_shells": {"Rb 4p": {"electrons_per_atom": 6.0, "centre_eV": -8.87, "lower_mark_eV": -9.0, "upper_mark_eV": -8.8}, "Hg 5d": {"electrons_per_atom": 9.6, "centre_eV": -4.79, "lower_mark_eV": -6.5, "upper_mark_eV": -1.5}, "F 2p": {"electrons_per_atom": 5.7, "centre_eV": -2.77, "lower_mark_eV": -5.7, "upper_mark_eV": -1.4}}, "states_at_the_fermi_level_per_eV_per_atom": 0.31, "mean_states_per_eV_per_atom_in_ranges_from_the_fermi_level": {"−1.5 to 0 eV": 0.41, "−0.3 to 0 eV": 0.32, "0 to 0.3 eV": 0.31, "0 to 1.5 eV": 0.1}, "shares_at_the_fermi_level_percent": {"F 2p": 63, "Hg 5d": 35, "the rest": 2}, "states_at_the_fermi_level_per_eV_per_atom_of_its_element": {"Hg 5d": 0.47, "F 2p": 0.28}}, "ground_state": {"method": "r²SCAN", "program": "our DFT code", "energy_above_hull_meV_per_atom": 62, "magnetic_order": "none"}, "notes_on_the_results": {"notes": ["Within 1.5 eV of the Fermi level the density of states, per eV and atom and averaged over about 0.1 eV, is highest (0.74) at −1.10 eV. It stays above half of that from −1.28 to −0.63 eV. Within 1.5 eV of the Fermi level it is lowest (0.000) at the upper end of that range.", "The remaining notes are on the crystal's structure and ground state.", "By the formula's charges, there are holes on its Hg or its anions, which r²SCAN may spread too far. So the real crystal may have moments or a gap, as most other salts with such holes do in our calculations."]}, "run_times": {"this_property": ["Our DFT code, r²SCAN single point with density of states (13 atoms, 200 k-points, 1,500-point k-mesh for the density of states): 9 s on 16 vCPUs (AMD EPYC)."]}}